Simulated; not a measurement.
{"formula": "In14BiSb", "space_group": "Amm2", "property": "Mössbauer parameters", "of": {"nucleus": "121Sb"}, "method": {"name": "r²SCAN", "program": "dft", "known_error": "In our tests its isomer shifts missed 16 measured ones by 0.5 mm/s on average, and its quadrupole couplings missed 83 measured ones of various elements, three of them Sb's, by 10% in the median."}, "notes": ["The parameters are for atoms at rest. Velocities are for the γ ray of 37.13 keV. The coupling is eQVzz, for the ground level's tabulated quadrupole moment Q of −543 mb (Stone, IAEA, INDC(NDS)-0833, 2021).", "The isomer shift is against InSb, from the density at the nucleus by a straight line that is fitted to the measured shifts of 16 sites. In our tests that line put InSb itself at +0.47 mm/s, and not at zero. How well it ranks similar crystals hasn't been tested.", "Spin–orbit coupling is left out, which can move the gradients at and beside In, Bi and Sb. In our tests it moved some heavy elements' by next to nothing, and Bi's in Bi₂Se₃ by over half."], "caution": "The crystal's structure or ground state is in some doubt; see the notes after the results.", "structure": {"cell": {"a": 7.675, "b": 6.436, "c": 17.886}, "sites": [["In", "2a", 0, 0, 0.0047], ["In", "2a", 0, 0, 0.5], ["In", "4c", 0.2495, 0, 0.6311], ["In", "4c", 0.2595, 0, 0.1359], ["In", "4d", 0, 0.2495, 0.2427], ["In", "4e", 0.5, 0.2496, 0.0176], ["In", "8f", 0.2369, 0.2502, 0.3854], ["Bi", "2b", 0.5, 0, 0.7696], ["Sb", "2b", 0.5, 0, 0.2726]], "relaxed_in": "r²SCAN", "starting_structure": "a calculated one from the Alexandria database"}, "values": {"sites": {"Sb": {"isomer_shift_mm_per_s": -2.47, "quadrupole_coupling_mm_per_s": -4.92, "Vzz_1e21_V_per_m2": 11.2, "asymmetry": 0.43, "Vzz_axis": "along b (towards a neighbouring Bi)"}}}, "ground_state": {"method": "r²SCAN", "program": "dft", "energy_above_hull_meV_per_atom": 53, "magnetic_order": "none"}, "notes_on_the_results": {"notes": ["By Löwdin's projections, Sb's valence shell holds 1.69 s and 3.20 p electrons, of which the p orbital along the axis of Vzz holds 1.00 electrons, and the two across it 1.10 each on average. These counts move charge from anions to cations, so they compare only between sites with like neighbours, and to about 0.03 electron. In our tests an imbalance of under 0.2 electron followed the gradient poorly. In a few test crystals an s electron was worth about −19 mm/s of shift, and a p electron +1.", "The remaining notes are on the crystal's structure and ground state.", "The crystal's relaxation moved far from the starting structure."]}, "run_times": {"this_property": ["r²SCAN single point with electric field gradients, 2 runs (16 atoms): 44 s (200 k-points) and 49 s (420 k-points) on 16 vCPUs (Intel Xeon).", "r²SCAN single point (16 atoms, 240 k-points): 45 s on 16 vCPUs (Intel Xeon).", "Together these used 37 vCPU-minutes."]}}